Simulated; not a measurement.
{"formula": "SrIn", "space_group": "Fdd2", "property": "surface energy and work function", "of": {"face": "(1 3 1)", "terminations": ["half a plane of Sr, with In at 0.74 Å, SrIn (out of SrIn2) at 0.91 Å and Sr2In at 2.83 Å beneath it as cut", "Sr, with In (out of SrIn2) at 0.20 Å, In at 0.80 Å, half a plane of Sr at 1.13 Å and Sr at 2.43 Å beneath it as cut"]}, "method": {"name": "r²SCAN on a slab", "program": "dft", "known_error": "In our r²SCAN tests, work functions were 0.2 eV too low on average and up to 0.7 (37 faces of 16 crystals), and five elements' mean surface energies within 21% of measurement; compounds' are untested."}, "notes": ["The surface stress is rough: in our test on one face of a metal, it went from 0.8 to 1.9 N/m with the mesh and the thickness.", "The cut isn't flat, but goes round some atoms.", "The slab's two sides differ, so its energy and stress are their means, and any pair of numbers is in the order of the terminations.", "The slab is bare and stoichiometric. A learned potential (PET-OMat) chose its cut and starting positions, from which r²SCAN relaxed it, with its middle held. A reconstruction may have been missed, and no other thickness was tried."], "caution": "The crystal's structure or ground state is in some doubt; see the notes after the results.", "values": {"mean_surface_energy_J_per_m2": 0.66, "work_function_eV": [2.72, 2.79], "mean_tensile_surface_stress_averaged_over_directions_N_per_m": 0.2, "outer_atoms_move_out_from_slab_middle_A": [{"Sr": -0.08}, {"Sr": -0.05}]}, "structure": {"cell": {"a": 10.087, "b": 25.97, "c": 8.411}, "sites": [["Sr", "16b", 0.101, 0.0701, 0], ["Sr", "16b", 0.1047, 0.3266, 0.7647], ["In", "16b", 0.1193, 0.2129, 0.962], ["In", "16b", 0.1247, 0.4648, 0.8014]], "relaxed_in": "r²SCAN", "starting_structure": "a calculated one from the Materials Project", "slab": {"atoms": 48, "thickness_A": 15.5, "surface_cell": {"a": 6.57, "b": 16.27, "gamma": 95.3}}}, "ground_state": {"method": "r²SCAN", "program": "dft", "energy_above_hull_meV_per_atom": 0, "magnetic_order": "none"}, "notes_on_the_results": {"notes": ["The cut breaks 15.0 Sr–In (3.35 to 3.74 Å), 9.4 Sr–Sr (4.06 to 4.35 Å) and 2.8 In–In (3.11 to 3.45 Å) bonds per nm², for the two new faces together.", "Another cut of this face gives 0.65 J/m², as the mean of its two sides.", "The remaining notes are on the crystal's structure and ground state.", "The ground state's bands, in r²SCAN, touch or overlap only slightly, and that functional can close a real gap."]}, "run_times": {"this_property": ["The learned potential PET-OMat, first guess at the structure, which DFT may not use (16 atoms): 9 s on 4 vCPUs (AMD EPYC).", "The learned potential PET-OMat, screening and relaxations of candidate slabs, 3 runs (at most 112 atoms): from 2.3 min (1 face) to 3.0 min (13 faces) on 16 vCPUs, summing to 7.7 min.", "r²SCAN relaxation in a fixed cell, 5 runs (cell with vacuum): from 32 s (16 atoms, 36 k-points, 4 steps) to 4.0 min (48 atoms, 18 k-points, 8 steps) on 16 vCPUs (AMD EPYC), summing to 13 min.", "r²SCAN single point, 9 runs: from 30 s (16 atoms, 81 k-points, cell with vacuum) to 3.9 min (64 atoms, 20 k-points, cell with vacuum) on 16 vCPUs (AMD EPYC), summing to 17 min.", "Together these used 10 vCPU-hours.", "These runs were for 5 cuts of its faces together."]}}